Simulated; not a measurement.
{"formula": "Ba2NdCu3O6", "space_group": "P4/mmm", "property": "relaxed structure and formation energy", "method": {"name": "r²SCAN+U (U = 3 eV on Cu)", "program": "our DFT code", "known_error": "On oxides, oxysalts and halides of mono- and divalent Cu in our tests, each left out of the fit of its elements' energies, it missed measured formation enthalpies by 0.02 eV per atom on average. Its competing phases and elements may have used one too. Put on one zero, their energies agreed within 0.13 meV per atom in nine of ten, but about one magnetic run in fifty ended in another state."}, "notes": ["A learned potential took the relaxation's first steps, and DFT finished it. No distortion of lower symmetry was looked for, except any that an order of spins or orbitals brings, so the crystal may be unstable against one.", "The hull is built from a list of measured and predicted phases of these elements, in the same method. Most of those were relaxed by a learned potential and then loosely by DFT, which in a few left the potential's cell as it was.", "The energies of the metals with a U, and of O₂, F₂ and Cl₂, each have a shift that is fitted to measured formation enthalpies.", "A label such as Cu1 counts that element's sites, in the structure's order.", "The formation energy is relative to bcc Ba, double hcp Nd, Cu's fitted energy and O₂'s fitted energy.", "Our list of phases has no other structure of this formula, so none was compared.", "Nd is calculated as trivalent, with its 4f electrons held in the core, so their moment and levels are left out. Its PAW file is pslibrary's, regenerated with an added f projector that was set by agreement with VASP.", "Holding 4f in the core leaves false steps in formation energy from one lanthanide to the next. In our tests against measurement, and relative to La₂O₃, the sesquioxides in plain r²SCAN are bound too weakly by 0.4 eV for each Pr, 0.25 for Nd and 0.1 for Sm, and too strongly by up to 0.1 for Tb to Er and 0.2 for Tm. Gd's and Lu's, with 4f in the valence, are 0.15 and 0.2 too weak on that scale. The steps are smaller in alloys. The energy above the hull mostly cancels these steps. A frozen 4f shell overstates the lanthanides' contraction. In our r²SCAN tests against measured cells, insulators' volumes were typically 2% too large with Pr or Nd and 1 to 2% too small with Dy to Tm, against 0.5% too large with Y, La or Lu.", "Its gap is called direct or indirect in the zone of the magnetic cell, which is twice as large as the crystal's primitive cell and folds its bands.", "In our tests on ten oxides and oxychlorides of divalent Cu, the gap in r²SCAN with a U missed measured ones by 0.4 eV on average, and was from 1.0 too narrow to 0.4 too wide.", "r²SCAN+U can choose the wrong magnetic order, or give one to a crystal that really has none."], "caution": "Some of these results are doubtful; see the notes after them.", "structure": {"cell": {"a": 3.898, "c": 11.912}, "sites": [["Ba", "2g", 0, 0, 0.3084], ["Nd", "1a", 0, 0, 0], ["Cu", "1d", 0.5, 0.5, 0.5], ["Cu", "2h", 0.5, 0.5, 0.1468], ["O", "2h", 0.5, 0.5, 0.348], ["O", "4i", 0, 0.5, 0.1285]], "relaxed_in": "r²SCAN+U (U = 3 eV on Cu)", "before_relaxation": {"source": "a calculated one from the Materials Project", "space_group": "P4/mmm", "cell": {"a": 3.925, "c": 12.142}, "sites": [["Ba", "2g", 0, 0, 0.3059], ["Nd", "1a", 0, 0, 0], ["Cu", "1d", 0.5, 0.5, 0.5], ["Cu", "2h", 0.5, 0.5, 0.1411], ["O", "2h", 0.5, 0.5, 0.352], ["O", "4i", 0, 0.5, 0.1277]]}}, "values": {"formation_energy_eV_per_atom": -2.155, "energy_above_hull_meV_per_atom": 0, "band_gap_eV": 0.75, "gap_is_direct": false, "least_direct_gap_eV": 1.31, "density_g_per_cm3": 6.47, "volume_Å3_per_atom": 15.08, "magnetic_order_without_4f_moments": "antiferromagnetic", "kind_of_order_is_decided_in_this_method": true, "net_moment_without_4f_moments_μB_per_formula_unit": 0.0, "dimensions_of_bonding": 3, "is_polar": false, "nearest_neighbours_Å": {"Cu–O": 1.81, "Nd–O": 2.48, "Ba–O": 2.8}, "neighbours": {"Ba": "8 O (4 at 2.80 and 4 at 2.90 Å)", "Nd": "8 O at 2.48 Å [NdO₈ cube]", "Cu1": "2 O at 1.81 Å (180° apart)", "Cu2": "5 O (4 at 1.96 and 1 at 2.40 Å) [CuO₅ square pyramid]", "O1": "2 Cu at 1.81 and 2.40 Å (180° apart) and 4 Ba at 2.80 Å", "O2": "2 Cu at 1.96 Å (167° apart), 2 Nd at 2.48 Å and 2 Ba at 2.90 Å"}, "shortest_distances_of_other_pairs_Å": {"Nd–Cu": 3.26, "Ba–Cu": 3.36, "Cu–Cu": 3.5, "Ba–Nd": 3.67, "Ba–Ba": 3.9, "Nd–Nd": 3.9}, "lowest_mixture_of_other_formulas": [{"formula": "Ba4Nd2Cu6O13", "space_group": "Fmmm", "share_of_atoms": 0.521, "formation_energy_eV_per_atom": -2.105, "structure_is_from": "the Materials Project"}, {"formula": "BaCu2O2", "space_group": "I4_1/amd", "share_of_atoms": 0.208, "formation_energy_eV_per_atom": -1.573, "structure_is_from": "the Materials Project"}, {"formula": "BaNd2CuO5", "space_group": "P4/mbm", "share_of_atoms": 0.188, "formation_energy_eV_per_atom": -2.938, "structure_is_from": "the Materials Project"}, {"formula": "BaCuO2", "space_group": "Cmcm", "share_of_atoms": 0.083, "formation_energy_eV_per_atom": -1.914, "structure_is_from": "the Materials Project"}], "energy_above_that_mixture_meV_per_atom": -20}, "notes_on_the_results": {"notes": ["The relaxed crystal is itself among the listed phases, one from the Materials Project, and the Materials Project or the COD lists a sample in its space group.", "Occupations of the d shells' natural orbitals, out of 1 for each spin, with U = 3 eV on Cu: Cu1, 1.00 × 4, 0.85 in both spins; Cu2, majority 1.00 × 3, 0.98, 0.97 and minority 1.00 × 3, 0.97, 0.43.", "The electrons with a U may settle in several states, and this is the lowest that a search found in this cell."]}, "run_times": {"relaxation_and_ground_state": ["Our DFT code, r²SCAN+U single point, 15 runs: from 11 s (12 atoms, 144 k-points, light settings) to 41 s (24 atoms, 72 k-points, spin-polarised, light settings) on 4 vCPUs (AMD EPYC), summing to 6.3 min.", "Our DFT code, r²SCAN+U single point, 4 runs (spin-polarised): from 18 s (24 atoms, 72 k-points, light settings) to 22 s (12 atoms, 486 k-points) on 16 vCPUs (AMD EPYC), summing to 78 s.", "Our DFT code, r²SCAN+U search for the lowest filling of the orbitals, 2 runs (spin-polarised, light settings): 21 s (24 atoms, 8 k-points) and 69 s (12 atoms, 16 k-points) on 4 vCPUs (AMD EPYC).", "Our DFT code, r²SCAN+U relaxation, 2 runs (spin-polarised): 27 s (24 atoms, 64 k-points, 5 steps) and 54 s (12 atoms, 196 k-points, 12 steps) on 16 vCPUs (AMD EPYC).", "Our DFT code, r²SCAN+U single point with band energies, 2 runs (24 atoms, 100 k-points, spin-polarised): 20 s (bands at 12 k-points) and 36 s (bands at 59 k-points) on 16 vCPUs (AMD EPYC).", "Together these used 89 vCPU-minutes."]}}